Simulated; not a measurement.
{"formula": "Sr2Pd3SnAs4", "space_group": "P-4m2", "property": "optical response and colour of a metal", "method": {"name": "r²SCAN", "program": "dft", "known_error": "In our tests on 21 metals, its reflectance near 633 nm missed the measured one by 4 percentage points in the median, but by 19 to 28 in copper, TiN and AuAl₂, and in an earlier test by 38 in VN."}, "notes": ["The spectrum is that of independent particles, without local fields or spin–orbit coupling. The free electrons' damping isn't calculated, but taken as 0.1 eV. The transitions between bands are smeared by 0.1 eV, and their lifetimes, which would smooth peaks and dips, are left out.", "A reflectance is a flat surface's at normal incidence, and the colour is that of its mirror reflection in daylight. They and ε are means over polarisations. The film is free-standing and has that mean ε, and the sunlight is AM1.5G. The sphere is far smaller than the wavelength, and a value for a range is a mean over photon energy.", "The lowest plasmon is taken as the first energy at which ε₁ rises through zero with an ε₂ under 2, or under 5 if that zero is sharp. The strongest peak of energy loss can lie far higher. Over 8 eV ε₁ often grazes zero, so the plasmon can be many eV wide, and another zero could have counted. Its energy hasn't been tested against measurement."], "structure": {"cell": {"a": 4.538, "c": 10.453}, "sites": [["Sr", "2g", 0, 0.5, 0.2677], ["Pd", "1a", 0, 0, 0], ["Pd", "2g", 0, 0.5, 0.6105], ["Sn", "1b", 0.5, 0.5, 0], ["As", "1c", 0.5, 0.5, 0.5], ["As", "1d", 0, 0, 0.5], ["As", "2g", 0, 0.5, 0.8498]], "relaxed_in": "r²SCAN", "starting_structure": "a calculated one from the Alexandria database"}, "values": {"unscreened_plasma_energy_of_free_electrons_eV": 3.31, "least_unscreened_plasma_energy_over_polarisations_eV": 1.7, "polarisation_of_plasmon_and_onset": "across c", "lowest_plasmon_eV": 13.2, "interband_onset_eV": null, "reflectance_percent": {"450 nm": 40, "550 nm": 40, "633 nm": 46, "650 nm": 46}, "permittivity_at_633_nm": {"ε1": 1.1, "ε2": 12}, "interband_ε2": {"0.5 eV": 69, "0.75 eV": 46, "1 eV": 25, "1.25 eV": 18, "1.5 eV": 14, "2 eV": 12, "3 eV": 11, "5 eV": 7.9}, "colour_CIELAB": {"L*": 70, "a*": 5, "b*": 2, "C*": 5}, "sunlight_absorbed_by_an_opaque_piece_percent": 46, "daylight_through_a_10_nm_film_percent": 38, "width_of_hyperbolic_range_eV": 0.0, "absorption_of_a_small_sphere_in_water_um2_per_um3": {"400 to 700 nm": 19, "700 to 1350 nm": 7.6}, "mean_interband_ε2_from_800_to_2500_nm": 32}, "ground_state": {"method": "r²SCAN", "program": "dft", "energy_above_hull_meV_per_atom": 107, "magnetic_order": "none"}, "notes_on_the_results": {"notes": ["The free electrons' plasma energy is 3.31 eV (3.9 across c and 1.7 along c). The plasmon is given for light polarised across c, where the crystal conducts best. That polarisation's ε₁ first rises through zero at 2.20 eV, but with an ε₂ of 8.4 that is too damped to count as a plasmon. The lowest zero that is sharp, or has little loss, is the plasmon at 13.20 eV.", "For light polarised across c, the ε₂ of the transitions between bands is already over 1 at 0.3 eV, the lowest energy that is looked at, so no onset is given. A clear window, in which it stays under 1 just above the plasmon, is looked for only where the plasmon lies under 5 eV.", "At 633 nm, by axis, ε is −1.7 + 10i across c and 6.6 + 16i along c.", "The absorption of a small sphere of it in water has no strong, clear peak between 0.5 and 5 eV, but rises to 57 μm² per μm³ by 5 eV. The sphere's plasmon needs ε₁ near −3.5 and a small ε₂.", "From 1.04 eV to 2.20 eV, ε₁ is negative for one polarisation and positive for another, and that is the widest of several such stretches. But to count as hyperbolic it has to be larger in size than ε₂ in both, and no such range is 0.05 eV wide. Within that stretch it comes nearest at 1.76 eV, where ε is −4.2 + 10i across c and 5.7 + 14i along c."]}, "run_times": {"this_property": ["r²SCAN single point with independent-particle optics (10 atoms, 294 k-points, 147-point k-mesh for the optics, 162 bands, k·p interpolation between the k-points): 2.9 min on 4 vCPUs (Intel Xeon)."]}}